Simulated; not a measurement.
{"formula": "BaLa2PdO5", "space_group": "P4/mbm", "property": "surface energy and band edges", "of": {"face": "(1 0 0)", "termination": "La, with 2 O at 0.23 Å beneath it as cut"}, "method": {"name": "r²SCAN on a slab, with HSE06 for the band edges that are marked so", "program": "dft", "known_error": "In our tests on ten faces, ionisation energies were on average 0.4 eV off in HSE06 and 0.8 in r²SCAN, and up to 1.1 and 1.7 too low (MgO), and seven faces' affinities 0.3 and 0.4 eV off on average, and up to 0.9 and 1.2; the surface energy is untested."}, "notes": ["The band edges are the crystal's own, and leave out the face's states in the gap.", "The cut breaks 14.7 La–O (2.34 to 2.54 Å) and 9.8 Ba–O (3.02 Å) bonds per nm², for the two new faces together.", "The slab is bare and stoichiometric. A learned potential (PET-OMat) chose its cut and starting positions, from which r²SCAN relaxed it, with its middle held. A reconstruction may have been missed.", "The remaining notes are on the crystal's structure and ground state.", "In our tests on compounds of Rh, Ir, Pd, Pt or Au with oxygen or a halogen, the gap in r²SCAN was typically 30 to 50% narrower than HSE06's, which may itself be too wide."], "caution": "Some of these results are doubtful; see the notes after them.", "values": {"surface_energy_J_per_m2": 1.37, "ionisation_energy_eV": 3.69, "electron_affinity_eV": 0.89, "ionisation_energy_hse06_eV": 4.49, "electron_affinity_hse06_eV": 0.21, "gap_at_face_eV": 2.41, "filled_surface_states_above_valence_top_eV": 0.21, "empty_surface_states_below_conduction_bottom_eV": 0.18, "tensile_surface_stress_averaged_over_directions_N_per_m": 0.3, "outer_atoms_move_out_from_slab_middle_A": {"La": -0.2}}, "structure": {"cell": {"a": 6.886, "c": 5.939}, "sites": [["Ba", "2a", 0, 0, 0], ["La", "4h", 0.1747, 0.6747, 0.5], ["Pd", "2d", 0, 0.5, 0], ["O", "2b", 0, 0, 0.5], ["O", "8k", 0.3581, 0.8581, 0.2448]], "relaxed_in": "r²SCAN", "starting_structure": "a calculated one from the Open Quantum Materials Database", "slab": {"atoms": 54, "thickness_A": 20.7, "surface_cell": {"a": 5.94, "b": 6.89, "gamma": 90.0}}}, "ground_state": {"method": "r²SCAN", "program": "dft", "energy_above_hull_meV_per_atom": 0, "magnetic_order": "none"}, "notes_on_the_results": {"notes": ["The lowest of the face's empty states lies only 1.07 eV under the vacuum level, and so may reach well outside the face.", "Another cut of this face gives 1.42 J/m²."]}, "run_times": {"this_property": ["The learned potential PET-OMat, first guess at the structure, which DFT may not use (18 atoms): 9 s on 4 vCPUs (AMD EPYC).", "The learned potential PET-OMat, screening and relaxations of candidate slabs, 3 runs (at most 128 atoms): from 1.9 min (1 face) to 5.8 min (13 faces) on 16 vCPUs (Intel Xeon), summing to 10 min.", "r²SCAN relaxation in a fixed cell, 7 runs (cell with vacuum): from 26 s (36 atoms, 9 k-points, 6 steps) to 2.1 min (90 atoms, 6 k-points, 9 steps) on 16 vCPUs (AMD EPYC), summing to 6.7 min.", "r²SCAN relaxation in a fixed cell (54 atoms, 6 k-points, cell with vacuum, 7 steps): 97 s on 4 vCPUs (AMD EPYC 9R45).", "r²SCAN single point, 11 runs: from 14 s (18 atoms, 48 k-points) to 4.4 min (54 atoms, 9 k-points, cell with vacuum) on 4 vCPUs, summing to 13 min.", "r²SCAN single point, 4 runs (cell with vacuum): from 33 s (54 atoms, 12 k-points) to 95 s (90 atoms, 12 k-points) on 16 vCPUs (AMD EPYC), summing to 3.9 min.", "r²SCAN single point with band energies, 4 runs (cell with vacuum): from 76 s (54 atoms, 12 k-points, bands at 22 k-points) to 3.2 min (90 atoms, 12 k-points, bands at 18 k-points) on 16 vCPUs (AMD EPYC), summing to 8.0 min.", "r²SCAN single point with band energies, 2 runs (18 atoms, 36 k-points, bands at 1 k-point): 11 to 12 s each on 4 vCPUs (AMD EPYC).", "HSE06 single point with band energies (18 atoms, 36 k-points, bands at 4 k-points): 34 s on 16 vCPUs (AMD EPYC).", "HSE06 single point, 4 runs (cell with vacuum): from 7.9 min (36 atoms, 6 k-points) to 1.8 h (54 atoms, 4 k-points) on 16 vCPUs (AMD EPYC), summing to 2.7 h.", "Together these used 52 vCPU-hours.", "These runs were for 4 cuts of its faces together."]}}